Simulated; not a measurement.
{"formula": "Ti2Mo", "space_group": "I4/mmm", "property": "orbital make-up of the electronic states", "method": {"name": "r²SCAN, with Löwdin's projections of the states", "program": "our DFT code", "known_error": "In our tests on 61 crystals, our DFT code and VASP agreed within 0.05 eV on a centre and 1 point on a share nine times in ten, but another choice of orbitals often changes a share by 10 to 60% of itself, and typically moves a centre by 0.1 eV, or by 0.3 for an early metal's d and 0.7 for a metal's p."}, "notes": ["Our DFT code projects the states on free atoms' orbitals, made orthogonal by Löwdin's method, and our own script averages over energy, so counts and shares are approximate.", "A shell's centre is the mean energy of the middle 80% of its filled states, over all its element's atoms, and its marks are the means around their 10% and 90% points. Its count includes its share of the bonds, so a formally empty shell has one too.", "Energies are from the Fermi level, and states are counted down to −17 eV. A shell may have gaps between its marks, so its centre is a mean and needn't be a level. Weight in a distant band can pull a mark far out, and the centre too.", "Densities of states are of both spins, and are converged to about 5%, except beside narrow peaks and in dips. Those at the Fermi level are averaged over about 0.1 eV, so beside a steep edge they take in its tail.", "The rest of the states lies in shells that aren't named, such as most elements' outer s, or in no orbital, as between the atoms. Most metals' empty p shells aren't projected on, so their neighbours' counts and shares take in part of that weight."], "caution": "The crystal's structure or ground state is in some doubt; see the notes after the results.", "values": {"filled_shells": {"Ti 3d": {"electrons_per_atom": 2.8, "centre_eV": -1.38, "lower_mark_eV": -3.0, "upper_mark_eV": -0.2}, "Mo 4d": {"electrons_per_atom": 5.6, "centre_eV": -1.77, "lower_mark_eV": -3.2, "upper_mark_eV": -0.5}}, "states_at_the_fermi_level_per_eV_per_atom": 1.22, "mean_states_per_eV_per_atom_in_ranges_from_the_fermi_level": {"−1.5 to 0 eV": 1.4, "−0.3 to 0 eV": 1.35, "0 to 0.3 eV": 1.29, "0 to 1.5 eV": 0.85}, "shares_at_the_fermi_level_percent": {"Ti 3d": 60, "Mo 4d": 24, "the rest": 15}, "states_at_the_fermi_level_per_eV_per_atom_of_its_element": {"Ti 3d": 1.1, "Mo 4d": 0.89}}, "structure": {"cell": {"a": 3.213, "c": 9.602}, "sites": [["Ti", "4e", 0, 0, 0.349], ["Mo", "2a", 0, 0, 0]], "relaxed_in": "r²SCAN", "starting_structure": "a calculated one from the Open Quantum Materials Database"}, "ground_state": {"method": "r²SCAN", "program": "our DFT code", "energy_above_hull_meV_per_atom": 47, "magnetic_order": "ferromagnetic", "kind_of_order_is_decided_in_this_method": false}, "notes_on_the_results": {"notes": ["Within 1.5 eV of the Fermi level the density of states, per eV and atom and averaged over about 0.1 eV, is highest (1.67) at the lower end of that range. Within 1.5 eV of the Fermi level it is lowest (0.52) at +1.05 eV.", "The remaining notes are on the crystal's structure and ground state.", "The crystal lies 47 meV per atom above another structure of this formula, one built by analogy with a form of TiTaMo, in space group C2/m.", "The magnetic order is undecided, since the lowest states are too close to rank with confidence. DFT often gives a metal weak moments that the real one lacks, so this one's may not be real."]}, "run_times": {"this_property": ["Our DFT code, r²SCAN single point with density of states (3 atoms, 12×12×12 k-mesh, 22×22×22 k-mesh for the density of states, spin-polarised): 15 s on 16 vCPUs (AMD EPYC)."]}}